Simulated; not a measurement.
{"formula": "YBi7Ti6O24", "space_group": "P1", "property": "relaxed structure and formation energy", "method": {"name": "r²SCAN", "program": "dft", "known_error": "On oxides and halides in our tests, it missed measured formation enthalpies by 0.07 eV per atom and volumes by 1% on average. Its competing phases and elements may have used any of our builds. Put on one zero, their energies agreed within 0.13 meV per atom in nine of ten, but about one magnetic run in fifty ended in another state."}, "notes": ["A learned potential took the relaxation's first steps, and DFT finished it. No distortion of lower symmetry was looked for, except any that an order of spins or orbitals brings, so the crystal may be unstable against one.", "The values with spin–orbit coupling rest on a further run, with no atom moved. All the others leave it out. In our tests on four compounds of Pb, formation energies lay 0.12 eV per atom below measured enthalpies on average without the coupling, and 0.03 below with it.", "The hull is built from a list of measured and predicted phases of these elements, in the same method. Most of those were relaxed by a learned potential and then loosely by DFT, which in a few left the potential's cell as it was.", "In our tests the cohesive energies of 22 transition metals missed by 0.4 eV per atom on average, and a compound carries its elements' errors in proportion.", "Without spin–orbit coupling, which lowers free atoms of Tl, Pb, Bi and Po, the cohesive energy is too high.", "A label such as Bi1 counts that element's sites, in the structure's order.", "Our list of phases has no other structure of this formula, so none was compared."], "values": {"formation_energy_eV_per_atom": -2.47, "energy_above_hull_meV_per_atom": 1, "cohesive_energy_eV_per_atom": 5.53, "band_gap_eV": 2.63, "gap_is_direct": false, "least_direct_gap_eV": 2.83, "density_g_per_cm3": 7.58, "volume_Å3_per_atom": 12.81, "magnetic_order": "none", "formation_energy_with_spin_orbit_eV_per_atom": -2.38, "band_gap_with_spin_orbit_eV": 2.54, "least_direct_gap_with_spin_orbit_eV": 2.74, "dimensions_of_bonding": 3, "is_polar": true, "nearest_neighbours_Å": {"Ti–O": 1.73, "Bi–O": 2.19, "Y–O": 2.29}, "neighbours": {"Y": "8 O at 2.29 to 2.60 Å [2 more O at 3.16 to 3.23 Å]", "Bi1, Bi2, Bi3 and Bi4": "7 O (6 at 2.20 to 2.59 and 1 at 2.90 to 3.04 Å) [more O from 3.18 Å]", "Bi5": "8 O at 2.32 to 2.71 Å [2 more O at 3.12 to 3.21 Å]", "Bi6 and Bi7": "6 O at 2.19 to 2.73 Å [2 more O at 3.17 to 3.24 Å]", "Ti1 and Ti5": "6 O at 1.80 to 2.23 Å [TiO₆ octahedron, uneven bonds, angles 78 to 103°]", "Ti2 and Ti6": "6 O (5 at 1.73 to 2.03 and 1 at 2.61 Å)", "Ti3 and Ti4": "6 O at 1.83 to 2.16 Å [TiO₆ octahedron, uneven bonds, angles 79 to 103°]", "O1, O12 and O13": "1 Ti at 1.73 to 1.81 Å and 2 Bi at 2.43 to 2.71 Å", "O2 and O11": "2 Ti (1 at 1.96 and 1 at 2.61 Å) and 2 Bi at 2.25 to 2.39 Å", "O3, O4, O10 and O22": "2 Ti (1 at 1.83 to 1.94 and 1 at 2.09 to 2.19 Å), 1 Y at 2.33 to 2.60 Å and 1 Bi at 2.37 to 2.61 Å", "O5, O8 and O15": "2 Ti at 1.89 to 2.03 Å (149 to 156° apart) and 2 Bi (1 at 2.27 to 2.36 and 1 at 2.90 to 2.98 Å)", "O6, O7, O18 and O20": "4 Bi at 2.19 to 2.54 Å", "O9": "2 Ti at 1.93 and 2.10 Å (146° apart), 1 Y at 2.39 Å and 1 Bi at 2.39 Å", "O14 and O23": "2 Ti (1 at 1.95 to 1.98 and 1 at 2.21 to 2.23 Å), 1 Y at 2.29 to 2.30 Å and 1 Bi at 2.32 to 2.35 Å", "O16, O17 and O19": "2 Ti at 1.85 to 2.06 Å (143 to 144° apart) and 2 Bi at 2.34 to 2.71 Å", "O21": "2 Ti at 1.85 and 2.02 Å (153° apart), 1 Y at 2.46 Å and 1 Bi at 3.04 Å", "O24": "1 Ti at 1.73 Å and 2 Bi at 2.62 and 2.73 Å"}, "shortest_distances_of_other_pairs_Å": {"Bi–Ti": 3.2, "Y–Ti": 3.22, "Bi–Bi": 3.64, "Ti–Ti": 3.73, "Y–Bi": 3.74}, "lowest_mixture_of_other_formulas": [{"formula": "YBi15Ti12O48", "space_group": "P1", "share_of_atoms": 0.667, "formation_energy_eV_per_atom": -2.38, "structure_is_by_analogy": true}, {"formula": "YBi3Ti3O12", "space_group": "Pc", "share_of_atoms": 0.333, "formation_energy_eV_per_atom": -2.653, "structure_is_by_analogy": true}], "energy_above_that_mixture_meV_per_atom": 1}, "structure": {"cell": {"a": 5.376, "b": 5.434, "c": 16.879, "alpha": 80.74, "beta": 89.97, "gamma": 89.63}, "sites": [["Y", "1a", 0.0004, -0.0004, 0.0001], ["Bi", "1a", 0.0031, 0.1528, 0.7384], ["Bi", "1a", 0.0151, 0.8895, 0.2868], ["Bi", "1a", 0.4695, 0.3913, 0.2865], ["Bi", "1a", 0.4803, 0.6511, 0.737], ["Bi", "1a", 0.4812, 0.496, 0.0061], ["Bi", "1a", 0.5097, 0.7985, 0.441], ["Bi", "1a", 0.9759, 0.297, 0.4407], ["Ti", "1a", 0.4987, 0.8991, 0.1249], ["Ti", "1a", 0.496, 0.167, 0.6124], ["Ti", "1a", 0.4981, 0.0245, 0.8804], ["Ti", "1a", 0.979, 0.5262, 0.881], ["Ti", "1a", 0.9836, 0.3949, 0.1244], ["Ti", "1a", 0.9854, 0.6673, 0.6123], ["O", "1a", 0.0588, 0.3339, 0.2295], ["O", "1a", 0.0566, 0.5403, 0.7667], ["O", "1a", 0.1868, 0.7741, 0.9059], ["O", "1a", 0.1949, 0.6782, 0.0869], ["O", "1a", 0.2138, 0.3686, 0.6328], ["O", "1a", 0.2334, 0.5689, 0.3679], ["O", "1a", 0.2486, 0.0692, 0.3676], ["O", "1a", 0.2649, 0.8692, 0.6322], ["O", "1a", 0.2684, 0.1682, 0.0901], ["O", "1a", 0.2681, 0.2589, 0.9034], ["O", "1a", 0.4205, 0.0412, 0.766], ["O", "1a", 0.4232, 0.8295, 0.2304], ["O", "1a", 0.5322, 0.2167, 0.5093], ["O", "1a", 0.5817, 0.9156, 0.9947], ["O", "1a", 0.6801, 0.5737, 0.1242], ["O", "1a", 0.6821, 0.7023, 0.8637], ["O", "1a", 0.7289, 0.3995, 0.6488], ["O", "1a", 0.7331, 0.5703, 0.3676], ["O", "1a", 0.7498, 0.8982, 0.6498], ["O", "1a", 0.7502, 0.0702, 0.3682], ["O", "1a", 0.7893, 0.0787, 0.1233], ["O", "1a", 0.7889, 0.201, 0.8668], ["O", "1a", 0.909, 0.415, 0.9946], ["O", "1a", 0.9475, 0.7187, 0.5093]], "relaxed_in": "r²SCAN", "before_relaxation": {"source": "a guess, made by putting other elements into another crystal's structure, and relaxing or resizing it with learned potentials", "space_group": "P1", "cell": {"a": 5.373, "b": 5.442, "c": 16.871, "alpha": 80.82, "beta": 89.98, "gamma": 89.64}, "sites": [["Y", "1a", 0, 0, 0], ["Bi", "1a", 0.0054, 0.1477, 0.7383], ["Bi", "1a", 0.0141, 0.8927, 0.2864], ["Bi", "1a", 0.4717, 0.394, 0.2863], ["Bi", "1a", 0.4776, 0.6456, 0.7372], ["Bi", "1a", 0.4817, 0.4965, 0.0061], ["Bi", "1a", 0.5087, 0.8027, 0.4411], ["Bi", "1a", 0.9775, 0.3014, 0.4408], ["Ti", "1a", 0.4965, 0.9001, 0.125], ["Ti", "1a", 0.4967, 0.1641, 0.6126], ["Ti", "1a", 0.4983, 0.0236, 0.8802], ["Ti", "1a", 0.9787, 0.5253, 0.8811], ["Ti", "1a", 0.9827, 0.3966, 0.1244], ["Ti", "1a", 0.9847, 0.6647, 0.6124], ["O", "1a", 0.0572, 0.336, 0.2295], ["O", "1a", 0.0573, 0.5371, 0.7667], ["O", "1a", 0.1863, 0.7738, 0.9054], ["O", "1a", 0.1952, 0.679, 0.087], ["O", "1a", 0.2178, 0.369, 0.6336], ["O", "1a", 0.2354, 0.5706, 0.368], ["O", "1a", 0.2468, 0.0711, 0.3678], ["O", "1a", 0.2611, 0.8696, 0.6331], ["O", "1a", 0.2669, 0.1681, 0.0906], ["O", "1a", 0.2695, 0.2579, 0.903], ["O", "1a", 0.4221, 0.0372, 0.7659], ["O", "1a", 0.4242, 0.8316, 0.2307], ["O", "1a", 0.5312, 0.2133, 0.5094], ["O", "1a", 0.5817, 0.9158, 0.9945], ["O", "1a", 0.6792, 0.5737, 0.1245], ["O", "1a", 0.6797, 0.6966, 0.8642], ["O", "1a", 0.7317, 0.3943, 0.6487], ["O", "1a", 0.735, 0.5744, 0.3674], ["O", "1a", 0.7476, 0.8932, 0.6495], ["O", "1a", 0.7486, 0.0744, 0.368], ["O", "1a", 0.7875, 0.0801, 0.1233], ["O", "1a", 0.7911, 0.1974, 0.8667], ["O", "1a", 0.9113, 0.4145, 0.9945], ["O", "1a", 0.9492, 0.7151, 0.5092]]}}, "notes_on_the_results": {"notes": ["Through its 8 O, Y shares faces with 2 Ti, edges with 2 Bi and 4 Ti, and corners with 4 Bi and 2 Ti. Through its 6 to 8 O, each Bi shares faces with 0 to 2 Ti, edges with 0 to 2 Y, 0 to 6 Bi and 0 to 4 Ti, and corners with 0 to 2 Y, 2 to 3 Bi and 2 Ti. Through its 6 O, each Ti shares faces with 0 to 1 Y and 0 to 2 Bi, edges with 0 to 2 Y and 1 to 3 Bi, and corners with 0 to 1 Y, 2 to 3 Bi and 5 to 6 Ti (Ti–O–Ti 142 to 157°).", "The formation energy is relative to hcp Y (ferromagnetic in r²SCAN, unlike the real metal; the moments lower that metal by about 40 meV per Y atom), rhombohedral Bi, ω-Ti (lower in r²SCAN than its usual form) and O₂ molecules.", "The relaxed crystal is itself among the listed phases, one built by analogy with a form of PrBi₇Ti₆O₂₄.", "No moments survive from a start with parallel spins.", "The band gap is indirect, from a point near k = (0.21, 0.5, 0.08) to Γ. The least direct gap lies at the zone-boundary point k = (0, 0, 0.5). Here k is in the reciprocal axes of the conventional cell.", "Without spin–orbit coupling, a wide gap in r²SCAN of an oxide of Bi is typically within about 10% of the measured edge of absorption."]}, "run_times": {"relaxation_and_ground_state": ["The learned potential PET-MAD, first guess at the structure, which DFT may not use (38 atoms): 22 s on 4 vCPUs (AMD EPYC).", "r²SCAN single point (38 atoms, 24 k-points, spin-polarised): 30 s on 16 vCPUs (AMD EPYC).", "r²SCAN single point (38 atoms, 12 k-points): 32 s on 4 vCPUs (AMD EPYC).", "r²SCAN relaxation, 2 runs (38 atoms): 56 s (84 k-points, 2 steps) and 68 s (24 k-points, 10 steps) on 16 vCPUs.", "r²SCAN single point with band energies, 3 runs (38 atoms, 24 k-points): from 26 s (bands at 15 k-points) to 49 s (bands at 75 k-points) on 16 vCPUs (AMD EPYC), summing to 1.9 min.", "r²SCAN+SOC single point with band energies (38 atoms, 12 k-points, bands at 14 k-points): 55 s on 16 vCPUs (AMD EPYC).", "Together these used 90 vCPU-minutes."]}}